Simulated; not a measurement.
{"formula": "Ca3WO6", "space_group": "R-3", "property": "point defect", "of": {"defect": "interstitial O"}, "method": {"name": "HSE06 supercell at one k-point, with the atoms held where r²SCAN left them after a search in PBEsol, and corrected for its size", "program": "VASP 6.6.1, with our DFT code for the band gap and the permittivities, and pydefect 0.10.1 for the correction"}, "notes": ["Charges from +2 to −2 were calculated, in a supercell of 80 atoms whose images lie 11.0 Å apart. There, at one mean-value k-point, away from Γ, VASP relaxed 16 defect structures with PBEsol, and then, with r²SCAN, the best at each charge that the defect held. A relaxation stops, often at its first step in the second functional, once it is predicted to gain under 4 meV more in the first or 8 meV in the second, and that gain is counted. One that runs out of steps may have up to 50 meV left. The size correction (after Kumagai and Oba) uses a static permittivity of 12.3 to 14.2 by axis.", "Each charge's spin was chosen at a k-point that splits degenerate levels, and in PBEsol unless another came close there, so a higher one may be the true one. Only its likeliest places were calculated, so a lower one may have been missed. Only the nearest neighbours are listed, so longer bonds may be left out.", "In such a compound of W, HSE06's gap may be too wide as well as too narrow, and the levels' depths err with it.", "The remaining notes are on the crystal's structure and ground state.", "In a wide-gap oxide of Ti, V, Nb, Ta, Mo or W, the gap in r²SCAN is typically 0 to 15% below the measured edge of absorption, by our tests."], "caution": "Some of these results are doubtful; see the notes after them.", "values": {"host_band_gap_eV": 4.88, "stable_charges": [1, 0, -2], "further_charges_may_be_stable": true, "transition_levels": [{"charges": "+1/0", "above_valence_band_eV": 1.52, "below_conduction_band_eV": 3.35}, {"charges": "0/-2", "above_valence_band_eV": 3.2, "below_conduction_band_eV": 1.67}]}, "structure": {"cell": {"a": 9.358, "c": 10.968}, "sites": [["Ca", "18f", 0.0415, 0.2697, 0.2057], ["W", "3a", 0, 0, 0], ["W", "3b", 0, 0, 0.5], ["O", "18f", 0.0261, 0.1773, 0.896], ["O", "18f", 0.0275, 0.1852, 0.4039]], "relaxed_in": "r²SCAN", "starting_structure": "a calculated one from the Alexandria database"}, "ground_state": {"method": "r²SCAN", "program": "our DFT code", "energy_above_hull_meV_per_atom": 0, "magnetic_order": "none"}, "notes_on_the_results": {"notes": ["VASP then ran HSE06 on five of the defect's structures and on the perfect cell, with the atoms held. Those are the states that were stable in r²SCAN or might become so, and the hybrid hasn't tested any other charge. The valence-band top is the perfect cell's highest level, moved by r²SCAN's step from its k-point to the true top, and the gap of 4.9 eV is HSE06's by our DFT code. These values leave out spin–orbit coupling, which narrows the ground state's gap by 0.07 eV.", "The study in r²SCAN has these doubts. At a charge of +2, but for the move of the valence-band top to HSE06's, holes are bound hardly more deeply than in the perfect crystal, if at all, and may lie on the host. So that charge isn't counted. Whether a charge more positive than +1 is stable isn't known, since that turns on an energy that this method can't give. The hybrid ran only on its structures, so a level beside a charge of +2 isn't settled here either.", "As the Fermi level rises through the gap, the defect's charge goes from +1 to 0, then −2. (+1/0) lies 1.52 eV above the valence-band top and 3.35 eV below the conduction-band bottom. (0/−2) lies 3.20 eV above the valence-band top and 1.67 eV below the conduction-band bottom. It takes more than one electron at once (negative U), and there the charge −1 lies 0.19 eV higher.", "Counting from the valence-band top, the study from r²SCAN's energies, in the same gap, has (+2/+1) at 0.17 eV; (+1/0) at 1.46 eV; (0/−2) at 3.06 eV. Not all of that study's levels are settled.", "At a charge of −2, it has 4 Ca at 2.17 to 2.22 Å and 3 O at 2.50 to 2.62 Å. At a charge of 0, it has 1 O at 1.48 Å. At a charge of +1, with one unpaired electron and 88% of the atoms' spin on two O, it has 1 O at 1.36 Å.", "At a charge of +2, HSE06 leaves a force of 2.4 eV/Å, net of any in the perfect cell, on an atom of a localised state that misses being stable by 0.47 eV, so that state might gain up to some tenths of an eV by relaxing."], "on_the_method": {"known_error": "This sort of defect wasn't checked systematically, but donors' levels deeper than 0.1 eV were 0.3 eV from measured ones on average, and anion vacancies' 0.5 eV."}}, "run_times": {"this_property": ["Our DFT code, r²SCAN single point (20 atoms, 54 k-points): 12 s on 4 vCPUs (AMD EPYC).", "Our DFT code, HSE06 single point with band energies (20 atoms, 3×3×3 k-mesh, bands at 2 k-points): 48 s on 16 vCPUs (AMD EPYC).", "Our DFT code, r²SCAN single point with band energies (20 atoms, 81 k-points, bands at 4 k-points): 12 s on 4 vCPUs (AMD EPYC).", "Our DFT code, r²SCAN DFPT Γ-point phonons, permittivity and Born charges with their ground state (20 atoms, 54 k-points, further k-points of its own for the field's response): 42 s on 16 vCPUs (AMD EPYC).", "pydefect, finite-size charge corrections, 19 runs: 2 to 4 s each on 4 vCPUs (Intel Xeon), summing to 48 s.", "Its runs, timed or not, include those on the perfect crystal, and the semilocal search for the defect's structures."]}}